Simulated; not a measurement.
{"formula": "K3NdTb2S6", "space_group": "C2/m", "property": "relaxed structure and formation energy", "method": {"name": "r²SCAN+rVV10", "program": "our DFT code"}, "notes": ["A learned potential took the relaxation's first steps, and DFT finished it. No distortion of lower symmetry was looked for, except any that an order of spins or orbitals brings, so the crystal may be unstable against one.", "The hull is built from a list of measured and predicted phases of these elements, in the same method. Most of those were relaxed by a learned potential and then loosely by DFT, which in a few left the potential's cell as it was.", "A label such as K1 counts that element's sites, in the structure's order.", "The formation energy is relative to bcc K, double hcp Nd, hcp Tb (taken without spin, though weak 5d moments would lower that metal by about 20 meV per atom in r²SCAN with 4f frozen) and orthorhombic S₈.", "Our list of phases has no other structure of this formula, so none was compared.", "Nd and Tb are calculated as trivalent, with their 4f electrons held in the core, so those moments and levels are left out. Their PAW files are pslibrary's, regenerated with an added f projector that was set by agreement with VASP.", "Holding 4f in the core leaves false steps in formation energy from one lanthanide to the next. The energy above the hull mostly cancels these steps. A frozen 4f shell overstates the lanthanides' contraction. In our r²SCAN tests against measured cells, insulators' volumes were typically 2% too large with Pr or Nd and 1 to 2% too small with Dy to Tm, against 0.5% too large with Y, La or Lu.", "The gap in r²SCAN+rVV10 is usually too narrow, but the 4f levels that are left out, above all Pr's and Tb's, can really lie inside a wide gap, and make the real one narrower still."], "structure": {"cell": {"a": 7.07, "b": 12.246, "c": 7.649, "beta": 107.96}, "sites": [["K", "2a", 0, 0, 0], ["K", "4g", 0, 0.3345, 0], ["Nd", "2d", 0, 0.5, 0.5], ["Tb", "4h", 0, 0.1668, 0.5], ["S", "4i", 0.228, 0, 0.7068], ["S", "8j", 0.2395, 0.3295, 0.707]], "relaxed_in": "r²SCAN+rVV10", "before_relaxation": {"source": "a calculated one from the Alexandria database", "space_group": "C2/m", "cell": {"a": 7.125, "b": 12.341, "c": 7.757, "beta": 107.83}, "sites": [["K", "2a", 0, 0, 0], ["K", "4g", 0, 0.334, 0], ["Nd", "2d", 0, 0.5, 0.5], ["Tb", "4h", 0, 0.1668, 0.5], ["S", "4i", 0.2275, 0, 0.7041], ["S", "8j", 0.2383, 0.3298, 0.704]]}}, "values": {"formation_energy_eV_per_atom": -2.182, "energy_above_hull_meV_per_atom": 3, "band_gap_eV": 2.57, "gap_is_direct": false, "least_direct_gap_eV": 2.93, "density_g_per_cm3": 4.07, "volume_Å3_per_atom": 26.25, "magnetic_order_without_4f_moments": "none", "dimensions_of_bonding": 3, "is_polar": false, "nearest_neighbours_Å": {"Tb–S": 2.77, "Nd–S": 2.84, "K–S": 3.14}, "neighbours": {"K1": "6 S (2 at 3.14 and 4 at 3.20 Å) [KS₆ octahedron, angles 79 to 101°]", "K2": "6 S (2 at 3.15, 2 at 3.19 and 2 at 3.20 Å) [KS₆ octahedron, angles 79 to 101°]", "Nd": "6 S at 2.84 Å [NdS₆ octahedron, angles 85 to 95°]", "Tb": "6 S (4 at 2.77 and 2 at 2.78 Å) [TbS₆ octahedron, angles 85 to 93°]", "S1": "2 Tb at 2.78 Å, 1 Nd at 2.84 Å and 3 K (1 at 3.14 and 2 at 3.19 Å)", "S2": "2 Tb at 2.77 Å, 1 Nd at 2.84 Å and 3 K (1 at 3.15 and 2 at 3.20 Å)"}, "lowest_mixture_of_other_formulas": [{"formula": "KTbS2", "space_group": "R-3m", "share_of_atoms": 0.667, "formation_energy_eV_per_atom": -2.202, "structure_is_from": "the Materials Project"}, {"formula": "KNdS2", "space_group": "R-3m", "share_of_atoms": 0.333, "formation_energy_eV_per_atom": -2.15, "structure_is_from": "the Materials Project"}], "energy_above_that_mixture_meV_per_atom": 3}, "notes_on_the_results": {"notes": ["Through its 6 S, Nd shares edges with 6 Tb. Through its 6 S, Tb shares edges with 3 Nd and 3 Tb. That count leaves out K.", "No moments survive from a start with parallel spins.", "The band gap is indirect, from Γ to the zone-boundary point k = (0, 1, 0). The least direct gap lies at a point near k = (0, 0.89, 0). Here k is in the reciprocal axes of the conventional cell."], "on_the_method": {"known_error": "On compounds with a large volume per atom in our tests, it missed measured formation enthalpies by 0.06 eV per atom and volumes by 1.7% on average. Its competing phases and elements may have used any of our builds. Put on one zero, their energies agreed within 0.13 meV per atom in nine of ten, but about one magnetic run in fifty ended in another state."}}, "run_times": {"relaxation_and_ground_state": ["The learned potential PET-OMat, first guess at the structure, which DFT may not use (12 atoms): 12 s on 4 vCPUs (AMD EPYC).", "Our DFT code, r²SCAN+rVV10 single point (12 atoms, 30 k-points, spin-polarised): 24 s on 4 vCPUs (Intel Xeon).", "Our DFT code, r²SCAN+rVV10 single point (12 atoms, 135 k-points): 6 s on 16 vCPUs (Intel Xeon).", "Our DFT code, r²SCAN+rVV10 relaxation (12 atoms, 30 k-points, 5 steps): 8 s on 16 vCPUs (Intel Xeon).", "Our DFT code, r²SCAN+rVV10 single point with band energies (12 atoms, 32 k-points, bands at 77 k-points): 6 s on 16 vCPUs (AMD EPYC).", "Our DFT code, r²SCAN+rVV10 single point with band energies, 2 runs (12 atoms, 32 k-points): 16 s (bands at 10 k-points) and 20 s (bands at 18 k-points) on 4 vCPUs (Intel Xeon).", "Together these used 10 vCPU-minutes."]}}